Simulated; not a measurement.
{"property": "how strain changes a hop's barrier", "host": "zircon-type HfSiO4", "formula": "HfSiO4", "defect": "an interstitial Sb", "symbol": "Sb_i", "method": "Plane-wave PAW DFT, in a supercell of 180 sites with one k-point away from Γ, Gaussian smearing of 0.01 eV and no symmetry, at 0 K and without vibrations, dispersion or spin–orbit coupling. The starts are the lowest form and the highest saddle of the lowest path for long-range travel that a search with elastic bands had found in r²SCAN, without strain and with an older build. r²SCAN relaxed the atoms to 0.005 eV/Å without strain, and to 0.01 at each strain of the series. The saddle, to twice those forces, came from a minimum-mode search that tested its curvature and order once but not its ends, and was mostly followed by relaxations across that mode and our own Newton steps along it. HSE06 and PBEsol each moved the atoms again, without strain. Each method has its own lattice and elastic constants, and its cutoff's middle is 570 eV in r²SCAN, 510 eV in HSE06 and 510 eV in PBEsol. Each relaxed cell was searched for lower electronic states. A strained one starts from the unstrained structure and magnetic order, so another form may come lower under strain. Dipoles come from the stress less the perfect supercell's, averaged over the defect's own symmetry. Charged formation energies have Kumagai and Oba's correction, with r²SCAN's static permittivity and its slope in the strain. Their dipoles take the band edge's own slope, in place of the program's estimated offset. A barrier is a plain difference of energies.", "known_error": "This kind missed its check against measurements. The main methods missed five measured migration volumes, all small, by 93% of their mean size on average. Only one was in a host with a gap, germanium, where r²SCAN has the right sign but over twice the size. No saddle's anisotropy was checked. A migration volume can depend on the supercell's size, mostly in oxides and Ge. In r²SCAN a larger supercell changed 13 of 77 migration volumes by over 10% and 0.5 Å³, with a median of 19% among those. Ten of them were among the 32 in oxides, and two among the five in Ge.", "definitions": "Strain and stress are positive in tension. The conventional cell's a lies along x and its b in the plane of x and y, and tensors are listed as xx, yy, zz, yz, xz and xy. The elastic dipole is minus the formation energy's slope in the strain, with the atoms' chemical potentials fixed. The relaxation volume is that energy's slope in the pressure, where 1 Å³ is 6.24 meV/GPa. It's the crystal's change of volume at a fixed number of sites. An atom's listed neighbours are only its nearest, and may leave out bonds that are over about a tenth longer. A charged defect's values depend on where its electrons go, and have the Fermi level tied to the valence band's top unless they name the conduction band. Where a strain splits either edge, dipoles and slopes take its mean. The barrier is the saddle's energy over the lowest form's, which needn't lie beside it, and leaves out the defect's formation. The migration dipole is the saddle's less the mean over the lowest form's orientations, and a positive migration volume means that pressure raises the barrier. Under biaxial strain the crystal is a film on the named plane with a free face, and under uniaxial stress a bar along the named direction with free sides, both by linear elasticity. Slopes are for the printed orientation under each equivalent plane or direction. The series takes at each sign the one that lowers the energy most, as if the defect could turn, and does so for the form and the saddle separately, so it gives the easiest copy of this hop, which needn't be enough for long-range travel. The barrier's slopes hold only while a strain splits the lowest form's orientations by less than kT.", "notes": ["In its lowest form the added Sb has taken a site of Hf, and the atom between the sites is the Hf that it ousted.", "Another form lay within 0.15 eV of the lowest, and could fall below it under strain.", "This charge needn't be the stable one at a given Fermi level.", "Without strain, one such path runs only along one line, or any equivalent one, and the search found none as low that spreads further.", "At a biaxial strain of +2% in r²SCAN, the lowest form may have changed its form, as an atom moved 0.41 Å and its energy is 20 meV lower than the stresses account for."], "host_crystal": {"space_group": "I4_1/amd", "a_b_c_Å": {"r²SCAN": [6.581, 6.581, 5.971], "HSE06": [6.591, 6.591, 5.958], "PBEsol": [6.582, 6.582, 5.965]}, "volume_per_atom_Å3": {"r²SCAN": 10.78, "HSE06": 10.78, "PBEsol": 10.77}, "bulk_modulus_GPa": {"r²SCAN": 235, "HSE06": 231, "PBEsol": 226}, "elastic_constants_in_r²SCAN_GPa": {"C11": 448, "C12": 69, "C13": 156, "C33": 501, "C44": 117, "C66": 53}, "band_gap_eV": {"r²SCAN": 5.99, "HSE06": 7.24, "PBEsol": 5.37}, "gap_under_pressure_meV_per_GPa": {"r²SCAN": 24.8, "HSE06": 24.6, "PBEsol": 22.8}}, "lowest_form": {"charge": 3, "net_spin_μB": 0, "structure_in_r²SCAN": {"point_group_within_0.1_Å": "1", "in_words": "One Sb has 4 O at 1.92 to 2.19 Å and 1 Hf at 2.68 Å, and lies 0.59 Å from a site of Hf, which in the perfect crystal has 8 neighbours at a mean 2.19 Å. One Hf lies between the sites, with 5 O at 1.98 to 2.15 Å, 1 O at 2.35 Å, 1 O at 2.61 Å, 1 Sb at 2.68 Å and 2 Si at 2.76 to 2.78 Å. The host's other largest moves are O by 0.53 Å, O by 0.45 Å, Si by 0.32 Å and Hf by 0.32 Å.", "nearest_atoms_Å": ["Sb 0.89 0.98 -0.23", "Hf -0.89 -0.98 0.23", "O 2.75 0.67 -0.57", "O 0.57 2.83 0.20", "O 0.92 -1.80 0.24", "O -1.84 0.59 -0.57", "O 0.58 1.77 -2.12", "O -0.88 0.35 1.86", "O -1.52 -2.60 -1.00", "O -2.89 -1.46 0.82", "O 1.70 0.69 1.78", "O -0.78 -2.54 1.99", "O 0.33 -0.77 -2.07", "Si 0.64 -3.00 1.32", "Si -2.94 -2.81 -0.17", "Hf -3.08 0.71 1.40"]}, "Bader_charges_and_volumes_in_r²SCAN": "Sb +2.15 e and 12.6 Å³; Hf +2.55 e and 9.4 Å³; the perfect host's Hf +2.81 e and 9.4 Å³; the perfect host's O -1.53 e and 13.1 Å³; the perfect host's Si +3.32 e and 2.8 Å³", "elastic_dipole_eV": {"r²SCAN": [42.9, 35.4, 24.8, 1.6, 4.3, -3.0], "HSE06": [42.4, 34.7, 24.9, 1.7, 4.4, -3.0], "PBEsol": [40.3, 33.4, 24.1, 1.5, 4.5, -2.8]}, "relaxation_volume_Å3": {"r²SCAN": 24.5, "HSE06": 24.7, "PBEsol": 24.0}, "relaxation_volume_with_the_Fermi_level_at_the_conduction_band_Å3": {"r²SCAN": 36.4, "HSE06": 36.5, "PBEsol": 35.0}}, "saddle": {"charge": 3, "net_spin_μB": 0, "structure_in_r²SCAN": {"point_group_within_0.1_Å": "2", "in_words": "One Sb lies between the sites, with 4 O at 2.08 to 2.19 Å, 1 Si at 2.66 Å and 1 Hf at 2.76 Å. The host's other largest moves are O by 0.42 Å, O by 0.41 Å, Si by 0.39 Å and Hf by 0.38 Å.", "nearest_atoms_Å": ["Sb 0.00 0.00 0.00", "O -0.47 1.80 0.94", "O -1.81 0.48 -0.92", "O 2.07 0.53 -0.41", "O -0.53 -2.08 0.44", "Si -1.88 1.88 0.01", "Hf 1.94 -1.96 0.01"]}, "Bader_charges_and_volumes_in_r²SCAN": "Sb +1.91 e and 13.0 Å³", "elastic_dipole_eV": {"r²SCAN": [35.9, 35.9, 18.9, -1.6, -1.6, 2.4], "HSE06": [35.9, 35.9, 19.0, -1.5, -1.5, 2.8], "PBEsol": [33.1, 33.1, 17.6, -1.7, -1.7, 1.5]}, "relaxation_volume_Å3": {"r²SCAN": 21.8, "HSE06": 22.3, "PBEsol": 20.9}, "relaxation_volume_with_the_Fermi_level_at_the_conduction_band_Å3": {"r²SCAN": 33.7, "HSE06": 34.2, "PBEsol": 31.9}}, "hop": {"largest_moves_between_its_ends": "Sb by (-0.3, -0.3, 1.3) Å", "barrier_eV": {"r²SCAN": 1.82, "HSE06": 1.94, "PBEsol": 1.44}, "migration_dipole_eV": {"r²SCAN": [-3.3, -3.3, -6.0, -1.6, -1.6, 2.4], "HSE06": [-2.7, -2.7, -6.0, -1.5, -1.5, 2.8], "PBEsol": [-3.8, -3.8, -6.5, -1.7, -1.7, 1.5]}, "migration_volume_Å3": {"r²SCAN": -2.7, "HSE06": -2.4, "PBEsol": -3.1}, "slopes_of_the_barrier": {"meV_per_%_of_biaxial_strain": {"(0 0 1)": {"r²SCAN": 29, "HSE06": 17, "PBEsol": 35}}, "meV_per_%_of_strain_under_uniaxial_stress": {"[1 0 0], [0 1 0]": {"r²SCAN": 14, "HSE06": 8, "PBEsol": 16}}}, "classical_rates_with_an_assumed_prefactor_of_1e13_per_s": {"at_400_°C": {"log10_of_hops_per_s": {"r²SCAN": -0.6, "HSE06": -1.6, "PBEsol": 2.2}, "factor_at_1_GPa_of_pressure": {"r²SCAN": 1.3, "HSE06": 1.3, "PBEsol": 1.4}, "range_of_the_methods_in_decades": 3.8}}}, "agreement_of_the_methods": "Each of the defect's volumes and slopes has 3 methods. Of the 7 that aren't close to zero, they agree on every sign, and their range is a median 7% of the largest size.", "series_in_r²SCAN": {"hydrostatic_pressure": {"volume_change_%": [-1.5, 0.0, 1.5], "pressure_GPa": [3.67, 0.0, -3.39], "lowest_form": {"mean_distance_from_Sb_to_its_3_nearest_O_Å": [1.964, 1.972, 1.979]}, "saddle": {"mean_distance_from_Sb_to_its_4_nearest_O_Å": [2.134, 2.133, 2.133]}, "barrier_eV": [1.753, 1.816, 1.87]}, "biaxial_strain_on_(0 0 1)": {"strain_%": [-2.0, -1.0, 0.0, 1.0, 2.0], "stress_GPa": [-9.27, -4.41, 0.0, 3.98, 7.53], "volume_change_per_unit_strain": 1.38, "lowest_form": {"mean_distance_from_Sb_to_its_3_nearest_O_Å": [1.954, 1.963, 1.972, 1.98, 1.99]}, "saddle": {"mean_distance_from_Sb_to_its_4_nearest_O_Å": [2.133, 2.131, 2.133, 2.139, 2.148]}, "barrier_eV": [1.692, 1.771, 1.816, 1.827, 1.831]}, "uniaxial_stress_along_[1 0 0]_unless_another_is_named": {"strain_%": [-1.0, 0.0, 1.0], "stress_GPa": [-4.13, 0.0, 3.83], "volume_change_per_unit_strain": 0.65, "lowest_form": {"direction": ["[0 1 0]", null, "[1 0 0]"], "mean_distance_from_Sb_to_its_3_nearest_O_Å": [1.969, 1.972, 1.978]}, "saddle": {"mean_distance_from_Sb_to_its_4_nearest_O_Å": [2.135, 2.133, 2.137]}, "barrier_eV": [1.811, 1.816, 1.846]}}, "run_times": ["r²SCAN relaxation and search for lower states of the perfect supercell, in the DFT code (180 atoms): 201 s on 16 vCPUs (AMD EPYC).", "r²SCAN relaxation and search for lower states, in the DFT code, 2 runs (181 atoms): 280 to 291 s each on 16 vCPUs (Intel Xeon 6975P-C).", "r²SCAN relaxations and searches for lower states under strain of the perfect supercell, in the DFT code, 4 runs (180 atoms): 239 to 641 s each on 16 vCPUs (AMD EPYC).", "r²SCAN relaxations and searches for lower states under strain, in the DFT code (181 atoms): 3,315 s on 16 vCPUs (Intel Xeon Platinum 8488C).", "r²SCAN saddle search and search for lower states, in the DFT code (181 atoms): 1,242 s on 16 vCPUs (AMD EPYC 9755).", "r²SCAN saddle searches and searches for lower states under strain, in the DFT code (181 atoms): 2,382 s on 16 vCPUs (Intel Xeon 6975P-C).", "HSE06 relaxation and search for lower states of the perfect supercell, in the DFT code (180 atoms): 38 s on one H200.", "HSE06 relaxation and search for lower states, in the DFT code (181 atoms): 45 s on one H100.", "HSE06 saddle search and search for lower states, in the DFT code (181 atoms): 48 s on one H100.", "PBEsol relaxation and search for lower states of the perfect supercell, in the DFT code (180 atoms): 111 s on 8 vCPUs (AMD EPYC).", "PBEsol relaxation and search for lower states, in the DFT code (181 atoms): 209 s on 8 vCPUs (AMD EPYC 9755).", "PBEsol saddle search and search for lower states, in the DFT code (181 atoms): 254 s on 8 vCPUs (AMD EPYC 9755)."]}